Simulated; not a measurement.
{"formula": "Cs4Re6(CN)4S9", "space_group": "P-1", "property": "band gap", "method": {"name": "HSE06, without phonons or spin–orbit coupling, but for the values that name the coupling", "program": "dft", "known_error": "In our tests on 150 semiconductors to which it gave 1 to 4 eV, HSE06 missed the measured gap by 0.3 eV on average, and was up to about 1 eV too narrow in ionic ones."}, "notes": ["The change that spin–orbit coupling makes to the gap is from HSE06 made self-consistent with it.", "In our tests on 16 gaps under 4 eV, HSE06 with the coupling was 0.2 eV narrower than measured on average, and it can be 1 eV narrower in an ionic crystal.", "Coordinates of k are in the reciprocal axes of the conventional cell."], "structure": {"cell": {"a": 9.886, "b": 9.976, "c": 15.073, "alpha": 102.6, "beta": 107.82, "gamma": 101.45}, "sites": [["Cs", "2i", 0.0956, 0.2924, 0.098], ["Cs", "2i", 0.0998, 0.8199, 0.5906], ["Cs", "2i", 0.2622, 0.3963, 0.8046], ["Cs", "2i", 0.2755, 0.8343, 0.2591], ["Re", "2i", 0.3291, 0.5139, 0.4153], ["Re", "2i", 0.3304, 0.0493, 0.9471], ["Re", "2i", 0.3899, 0.3627, 0.5341], ["Re", "2i", 0.3877, 0.8297, 0], ["Re", "2i", 0.4911, 0.642, 0.5987], ["Re", "2i", 0.4911, 0.915, 0.8751], ["C", "2i", 0.1377, 0.5333, 0.3185], ["C", "2i", 0.1391, 0.1062, 0.8841], ["C", "2i", 0.2581, 0.2125, 0.5733], ["C", "2i", 0.2622, 0.64, 0.0071], ["N", "2i", 0.0364, 0.1429, 0.848], ["N", "2i", 0.0357, 0.5476, 0.2613], ["N", "2i", 0.1766, 0.1368, 0.5953], ["N", "2i", 0.1935, 0.5367, 0.0148], ["S", "2i", 0.2292, 0.5134, 0.5429], ["S", "2i", 0.2292, 0.8076, 0.8371], ["S", "2i", 0.246, 0.2549, 0.3614], ["S", "2i", 0.2441, 0.968, 0.0639], ["S", "2i", 0.4386, 0.128, 0.8381], ["S", "2i", 0.4359, 0.7709, 0.4802], ["S", "2i", 0.4539, 0.2823, 0.0664], ["S", "2i", 0.4509, 0.5094, 0.2982], ["S", "2i", 0.4712, 0.8436, 0.7082]], "relaxed_in": "r²SCAN+rVV10", "starting_structure": "a calculated one from the Materials Project"}, "values": {"band_gap_eV": 2.2, "gap_type": "indirect", "valence_top_at": "Γ", "conduction_bottom_at": "zone-boundary point k = (−0.5, 0.5, 0.5)", "least_direct_gap_eV": 2.27, "least_direct_gap_at": "zone-boundary point k = (−0.5, 0.5, 0.5)", "band_gap_with_spin_orbit_eV": 2.1, "least_direct_gap_with_spin_orbit_eV": 2.17}, "ground_state": {"method": "r²SCAN+rVV10", "program": "dft", "energy_above_hull_meV_per_atom": 0, "band_gap_eV": 1.65, "band_gap_with_spin_orbit_eV": 1.59, "magnetic_order": "none"}, "run_times": {"this_property": ["HSE06 single point with band energies, 2 runs (54 atoms, 4 k-points): 52 s (bands at 1 k-point) and 69 s (bands at 6 k-points) on 32 vCPUs (AMD EPYC).", "HSE06+SOC single point with band energies (54 atoms, 4 k-points, bands at 1 k-point): 3.4 min on 32 vCPUs (AMD EPYC).", "Together these used 2.9 vCPU-hours."]}}